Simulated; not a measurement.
{"formula": "La2PdPtGe4", "space_group": "Amm2", "property": "relaxed structure and formation energy", "method": {"name": "r²SCAN", "program": "dft", "known_error": "On alloys and other crystals with few anions or none in our tests, it missed measured formation enthalpies by 0.05 eV per atom and volumes by 1.5% on average. Its competing phases and elements may have used any of our builds. Put on one zero, their energies agreed within 0.13 meV per atom in nine of ten, but about one magnetic run in fifty ended in another state."}, "notes": ["A learned potential took the relaxation's first steps, and DFT finished it. No distortion of lower symmetry was looked for, except any that an order of spins or orbitals brings, so the crystal may be unstable against one.", "The values with spin–orbit coupling rest on a further run, with no atom moved. All the others leave it out.", "The hull is built from a list of measured and predicted phases of these elements, in the same method. Most of those were relaxed by a learned potential and then loosely by DFT, which in a few left the potential's cell as it was.", "In our tests the cohesive energies of 22 transition metals missed by 0.4 eV per atom on average, and a compound carries its elements' errors in proportion.", "The states at the Fermi level are averaged over about 0.1 eV.", "A label such as La1 counts that element's sites, in the structure's order.", "The formation energy is relative to double hcp La, fcc Pd (ferromagnetic in r²SCAN, unlike the real metal; the moments lower that metal by about 10 meV per Pd atom), fcc Pt and diamond Ge.", "Our list of phases has no other structure of this formula, so none was compared."], "values": {"formation_energy_eV_per_atom": -0.946, "energy_above_hull_meV_per_atom": 1, "cohesive_energy_eV_per_atom": 5.09, "band_gap_eV": 0.0, "states_at_fermi_level_per_eV_per_atom": 0.33, "unenhanced_sommerfeld_coefficient_mJ_per_K2_per_mol_of_atoms": 0.77, "density_g_per_cm3": 8.52, "volume_Å3_per_atom": 21.2, "magnetic_order": "none", "formation_energy_with_spin_orbit_eV_per_atom": -0.943, "band_gap_with_spin_orbit_eV": 0.0, "states_at_fermi_level_with_spin_orbit_per_eV_per_atom": 0.33, "dimensions_of_bonding": 3, "is_polar": true, "nearest_neighbours_Å": {"Pt–Ge": 2.46, "Pd–Ge": 2.47, "La–Ge": 3.28}, "neighbours": {"La1": "10 Ge (2 at 3.31, 4 at 3.33 and 4 at 3.36 Å) and 4 Pt at 3.36 Å", "La2": "10 Ge at 3.28 to 3.37 Å and 4 Pd at 3.35 Å", "Pd": "5 Ge (1 at 2.47 and 4 at 2.53 Å) and 4 La at 3.35 Å", "Pt": "5 Ge (1 at 2.46 and 4 at 2.54 Å) and 4 La at 3.36 Å", "Ge1 and Ge4": "2 Pd at 2.53 Å, 2 Pt at 2.54 Å, 4 Ge at 3.13 Å and 4 La at 3.28 to 3.33 Å", "Ge2": "1 Pd at 2.47 Å, 2 Ge at 2.55 Å and 6 La (2 at 3.33 and 4 at 3.37 Å)", "Ge3": "1 Pt at 2.46 Å, 2 Ge at 2.55 Å and 6 La at 3.36 Å"}, "shortest_distances_of_other_pairs_Å": {"Pd–Pt": 3.99}, "lowest_mixture_of_other_formulas": [{"formula": "LaPdGe2", "space_group": "Cmcm", "share_of_atoms": 0.5, "formation_energy_eV_per_atom": -0.885, "structure_is_by_analogy": true}, {"formula": "LaPtGe2", "space_group": "Cmcm", "share_of_atoms": 0.5, "formation_energy_eV_per_atom": -1.011, "structure_is_by_analogy": true}], "energy_above_that_mixture_meV_per_atom": 1}, "structure": {"cell": {"a": 4.43, "b": 4.41, "c": 17.358}, "sites": [["La", "2a", 0, 0, 0], ["La", "2b", 0.5, 0, 0.2169], ["Pd", "2a", 0, 0, 0.786], ["Pt", "2b", 0.5, 0, 0.4292], ["Ge", "2a", 0, 0, 0.3579], ["Ge", "2a", 0, 0, 0.6437], ["Ge", "2b", 0.5, 0, 0.5711], ["Ge", "2b", 0.5, 0, 0.8566]], "relaxed_in": "r²SCAN", "before_relaxation": {"source": "a calculated one from the Open Quantum Materials Database", "space_group": "Amm2", "cell": {"a": 4.45, "b": 4.423, "c": 17.466}, "sites": [["La", "2a", 0, 0, 0], ["La", "2b", 0.5, 0, 0.2168], ["Pd", "2a", 0, 0, 0.7855], ["Pt", "2b", 0.5, 0, 0.4301], ["Ge", "2a", 0, 0, 0.3578], ["Ge", "2a", 0, 0, 0.6435], ["Ge", "2b", 0.5, 0, 0.5718], ["Ge", "2b", 0.5, 0, 0.857]]}}, "notes_on_the_results": {"notes": ["No lower state came from starting with parallel spins."]}, "run_times": {"relaxation_and_ground_state": ["The learned potential PET-MAD, first guess at the structure, which DFT may not use (8 atoms): 11 s on 4 vCPUs (Intel Xeon).", "r²SCAN single point, 5 runs (8 atoms): from 13 s (216 k-points, light settings) to 35 s (540 k-points) on 4 vCPUs (AMD EPYC), summing to 1.9 min.", "r²SCAN relaxation (8 atoms, 280 k-points, 5 steps): 15 s on 16 vCPUs (AMD EPYC).", "r²SCAN single point with band energies (8 atoms, 280 k-points, bands at 238 k-points): 17 s on 16 vCPUs (AMD EPYC).", "r²SCAN single point with density of states (8 atoms, 100 k-points, 800-point k-mesh for the density of states): 28 s on 4 vCPUs (AMD EPYC).", "r²SCAN+SOC single point with density of states (8 atoms, 100 k-points, 800-point k-mesh for the density of states): 29 s on 16 vCPUs (AMD EPYC).", "Together these used 26 vCPU-minutes."]}}